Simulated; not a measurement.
{"formula": "ZnS", "space_group": "P3m1", "property": "relaxed structure and formation energy", "method": {"name": "r²SCAN", "program": "dft", "known_error": "On compounds other than oxides and halides in our tests, it missed measured formation enthalpies by 0.06 eV per atom and volumes by 1.6% on average. Its competing phases and elements may have used any of our builds. Put on one zero, their energies agreed within 0.13 meV per atom in nine of ten, but about one magnetic run in fifty ended in another state."}, "notes": ["A learned potential took the relaxation's first steps, and DFT finished it. No distortion of lower symmetry was looked for, except any that an order of spins or orbitals brings, so the crystal may be unstable against one.", "The hull is built from a list of measured and predicted phases of these elements, in the same method. Most of those were relaxed by a learned potential and then loosely by DFT, which in a few left the potential's cell as it was.", "A label such as Zn1 counts that element's sites, in the structure's order.", "The formation energy is relative to hcp Zn and orthorhombic S₈.", "The gap in r²SCAN is typically 20 to 30% too narrow, by our tests."], "structure": {"cell": {"a": 3.81, "c": 80.954}, "sites": [["Zn", "1a", 0, 0, 0], ["Zn", "1a", 0, 0, 0.077], ["Zn", "1a", 0, 0, 0.1923], ["Zn", "1a", 0, 0, 0.2693], ["Zn", "1a", 0, 0, 0.3846], ["Zn", "1a", 0, 0, 0.5], ["Zn", "1a", 0, 0, 0.6154], ["Zn", "1a", 0, 0, 0.7308], ["Zn", "1a", 0, 0, 0.8462], ["Zn", "1b", "1/3", "2/3", 0.1154], ["Zn", "1b", "1/3", "2/3", 0.2308], ["Zn", "1b", "1/3", "2/3", 0.3462], ["Zn", "1b", "1/3", "2/3", 0.4615], ["Zn", "1b", "1/3", "2/3", 0.5385], ["Zn", "1b", "1/3", "2/3", 0.6923], ["Zn", "1b", "1/3", "2/3", 0.7693], ["Zn", "1b", "1/3", "2/3", 0.8846], ["Zn", "1b", "1/3", "2/3", 0.9616], ["Zn", "1c", "2/3", "1/3", 0.0385], ["Zn", "1c", "2/3", "1/3", 0.1539], ["Zn", "1c", "2/3", "1/3", 0.3077], ["Zn", "1c", "2/3", "1/3", 0.423], ["Zn", "1c", "2/3", "1/3", 0.5769], ["Zn", "1c", "2/3", "1/3", 0.6539], ["Zn", "1c", "2/3", "1/3", 0.8077], ["Zn", "1c", "2/3", "1/3", 0.9231], ["S", "1a", 0, 0, 0.0482], ["S", "1a", 0, 0, 0.1635], ["S", "1a", 0, 0, 0.2405], ["S", "1a", 0, 0, 0.3558], ["S", "1a", 0, 0, 0.4711], ["S", "1a", 0, 0, 0.5865], ["S", "1a", 0, 0, 0.7019], ["S", "1a", 0, 0, 0.8173], ["S", "1a", 0, 0, 0.9712], ["S", "1b", "1/3", "2/3", 0.0866], ["S", "1b", "1/3", "2/3", 0.2019], ["S", "1b", "1/3", "2/3", 0.3173], ["S", "1b", "1/3", "2/3", 0.4327], ["S", "1b", "1/3", "2/3", 0.5097], ["S", "1b", "1/3", "2/3", 0.6635], ["S", "1b", "1/3", "2/3", 0.7405], ["S", "1b", "1/3", "2/3", 0.8558], ["S", "1b", "1/3", "2/3", 0.9328], ["S", "1c", "2/3", "1/3", 0.0096], ["S", "1c", "2/3", "1/3", 0.125], ["S", "1c", "2/3", "1/3", 0.2789], ["S", "1c", "2/3", "1/3", 0.3942], ["S", "1c", "2/3", "1/3", 0.5481], ["S", "1c", "2/3", "1/3", 0.6251], ["S", "1c", "2/3", "1/3", 0.7789], ["S", "1c", "2/3", "1/3", 0.8942]], "relaxed_in": "r²SCAN", "before_relaxation": {"source": "a calculated one from the Materials Project", "space_group": "P3m1", "cell": {"a": 3.81, "c": 80.957}, "sites": [["Zn", "1a", 0, 0, 0], ["Zn", "1a", 0, 0, 0.077], ["Zn", "1a", 0, 0, 0.1922], ["Zn", "1a", 0, 0, 0.2693], ["Zn", "1a", 0, 0, 0.3847], ["Zn", "1a", 0, 0, 0.5001], ["Zn", "1a", 0, 0, 0.6155], ["Zn", "1a", 0, 0, 0.7308], ["Zn", "1a", 0, 0, 0.8462], ["Zn", "1b", "1/3", "2/3", 0.1154], ["Zn", "1b", "1/3", "2/3", 0.2308], ["Zn", "1b", "1/3", "2/3", 0.3462], ["Zn", "1b", "1/3", "2/3", 0.4615], ["Zn", "1b", "1/3", "2/3", 0.5386], ["Zn", "1b", "1/3", "2/3", 0.6923], ["Zn", "1b", "1/3", "2/3", 0.7694], ["Zn", "1b", "1/3", "2/3", 0.8846], ["Zn", "1b", "1/3", "2/3", 0.9615], ["Zn", "1c", "2/3", "1/3", 0.0385], ["Zn", "1c", "2/3", "1/3", 0.1538], ["Zn", "1c", "2/3", "1/3", 0.3078], ["Zn", "1c", "2/3", "1/3", 0.4231], ["Zn", "1c", "2/3", "1/3", 0.577], ["Zn", "1c", "2/3", "1/3", 0.6539], ["Zn", "1c", "2/3", "1/3", 0.8078], ["Zn", "1c", "2/3", "1/3", 0.9231], ["S", "1a", 0, 0, 0.0482], ["S", "1a", 0, 0, 0.1634], ["S", "1a", 0, 0, 0.2405], ["S", "1a", 0, 0, 0.3558], ["S", "1a", 0, 0, 0.4712], ["S", "1a", 0, 0, 0.5866], ["S", "1a", 0, 0, 0.7019], ["S", "1a", 0, 0, 0.8174], ["S", "1a", 0, 0, 0.9712], ["S", "1b", "1/3", "2/3", 0.0866], ["S", "1b", "1/3", "2/3", 0.2019], ["S", "1b", "1/3", "2/3", 0.3174], ["S", "1b", "1/3", "2/3", 0.4327], ["S", "1b", "1/3", "2/3", 0.5097], ["S", "1b", "1/3", "2/3", 0.6635], ["S", "1b", "1/3", "2/3", 0.7405], ["S", "1b", "1/3", "2/3", 0.8558], ["S", "1b", "1/3", "2/3", 0.9327], ["S", "1c", "2/3", "1/3", 0.0097], ["S", "1c", "2/3", "1/3", 0.125], ["S", "1c", "2/3", "1/3", 0.279], ["S", "1c", "2/3", "1/3", 0.3942], ["S", "1c", "2/3", "1/3", 0.5482], ["S", "1c", "2/3", "1/3", 0.6251], ["S", "1c", "2/3", "1/3", 0.779], ["S", "1c", "2/3", "1/3", 0.8942]]}}, "values": {"formation_energy_eV_per_atom": -0.981, "energy_above_hull_meV_per_atom": 0, "cohesive_energy_eV_per_atom": 3.19, "band_gap_eV": 2.72, "gap_is_direct": true, "least_direct_gap_eV": 2.72, "density_g_per_cm3": 4.13, "volume_Å3_per_atom": 19.57, "magnetic_order": "none", "dimensions_of_bonding": 3, "is_polar": true, "nearest_neighbours_Å": {"Zn–S": 2.33}, "neighbours": {"Zn1, Zn2, Zn3, Zn4, Zn5, Zn6, Zn7, Zn8, Zn9, Zn10, Zn11, Zn12, Zn13, Zn14, Zn15, Zn16, Zn17, Zn18, Zn19, Zn20, Zn21, Zn22, Zn23, Zn24, Zn25 and Zn26": "4 S at 2.33 to 2.34 Å [ZnS₄ tetrahedron]", "S1, S2, S3, S4, S5, S6, S7, S8, S9, S10, S11, S12, S13, S14, S15, S16, S17, S18, S19, S20, S21, S22, S23, S24, S25 and S26": "4 Zn at 2.33 to 2.34 Å"}, "shortest_distances_of_other_pairs_Å": {"Zn–Zn": 3.81}, "lowest_mixture_of_other_formulas": [{"formula": "ZnS2", "space_group": "Pa-3", "share_of_atoms": 0.75, "formation_energy_eV_per_atom": -0.51, "structure_is_from": "the Materials Project"}, {"formula": "Zn", "share_of_atoms": 0.25}], "energy_above_that_mixture_meV_per_atom": -599}, "measured": ["Measured on ZnS (phase not stated): band gap 3.8 eV (n-type).", "Measured on ZnS (β, F-43m): band gap 3.54 eV (300 K).", "Measured on ZnS (sphalerite, F-43m): band gap 3.6 eV (at Γ).", "Measured on ZnS (cubic, F-43m): band gap 3.67 eV (298 K).", "Measured on ZnS (β, F-43m): band gap 3.6 eV (0 K).", "Measured on ZnS (phase not stated): cohesive energy 3.16 eV per atom.", "Measured on ZnS (phase not stated): cohesive energy 3.18 eV per atom (printed per chemical bond, four bonds per atom pair).", "Measured on ZnS (phase not stated): cohesive energy 147 kcal/mol (four-coordinate structure).", "Measured on ZnS (phase not stated): density 4.09 g/cm³ (Irtran 2).", "Measured on ZnS (wurtzite, P63mc): density 4088 kg/m³ (298 K).", "Measured on ZnS (phase not stated): density 4.088 g/cm³ (single crystal, 300 K).", "Measured on ZnS (F-43m): formation enthalpy -206 kJ/mol (298 K, thermochemical tables).", "Measured on ZnS (sphalerite, F-43m): formation enthalpy -202.9 kJ/mol (298 K).", "Measured on ZnS (zincblende, F-43m): formation enthalpy -206 kJ/mol, or -1.068 eV/atom (298.15 K).", "Measured on ZnS (P63mc): volume 19.81 Å³/atom (diffraction).", "Measured on ZnS (10-layer polytype, P63mc): volume 19.76 Å³/atom (diffraction).", "Measured on ZnS (4-layer polytype, P63mc): volume 19.81 Å³/atom (diffraction)."], "notes_on_the_results": {"notes": ["Through its 4 S, each Zn shares corners with 12 Zn (Zn–S–Zn 109 to 110°).", "Another structure of this formula, a measured one (COD 9000107) in space group F-43m, lies 1 meV per atom below the crystal, which counts as a tie, and has nearly the same volume.", "No moments survive from a start with parallel spins.", "The band gap is direct, at Γ."]}, "run_times": {"relaxation_and_ground_state": ["The learned potential PET-MAD, first guess at the structure, which DFT may not use (52 atoms): 8 s on 4 vCPUs (AMD EPYC).", "r²SCAN single point, 2 runs (52 atoms): 53 s (100 k-points) and 62 s (36 k-points, spin-polarised) on 16 vCPUs (Intel Xeon).", "r²SCAN relaxation (52 atoms, 36 k-points, 4 steps): 39 s on 16 vCPUs (Intel Xeon).", "r²SCAN single point with band energies, 2 runs (52 atoms, 36 k-points): 43 s (bands at 8 k-points) and 67 s (bands at 28 k-points) on 16 vCPUs (Intel Xeon).", "Together these used 71 vCPU-minutes."]}}